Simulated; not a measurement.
{"formula": "CaYV2O6", "space_group": "P2_1", "property": "a calculation that gave no result", "of": {"calculation": "magnetocrystalline anisotropy", "settings": {"functional": "r2SCAN", "self-consistent": false}}, "method": {"name": "magnetocrystalline anisotropy, for the crystal as relaxed in r²SCAN+U (U = 1 eV on V)", "program": "dft"}, "notes": ["The remaining notes are on the crystal's structure and ground state.", "The crystal's relaxation began in space group Pmc2_1 with 20 atoms in the primitive cell, and didn't keep that symmetry.", "In our tests on oxides, the gap in r²SCAN with a U missed measured ones by 0.5 eV on average, and was about as often too wide as too narrow.", "r²SCAN+U can choose the wrong magnetic order, or give one to a crystal that really has none.", "With a U, an order of the d orbitals can distort a crystal far more than it really does."], "structure": {"cell": {"a": 5.268, "b": 5.499, "c": 7.62, "beta": 90.3}, "sites": [["Ca", "2a", 0.2421, 0, 0.4988], ["Y", "2a", 0.2657, 0.1173, 0.9973], ["V", "2a", 0.2419, 0.5545, 0.7457], ["V", "2a", 0.2454, 0.5544, 0.2541], ["O", "2a", 0.0364, 0.2457, 0.2868], ["O", "2a", 0.0574, 0.2521, 0.7099], ["O", "2a", 0.1492, 0.5213, 0.0006], ["O", "2a", 0.3328, 0.5779, 0.5007], ["O", "2a", 0.4565, 0.8503, 0.8066], ["O", "2a", 0.461, 0.862, 0.1959]], "relaxed_in": "r²SCAN+U (U = 1 eV on V)", "starting_structure": "a guess, made by putting other elements into another crystal's structure, and relaxing or resizing it with learned potentials"}, "ground_state": {"method": "r²SCAN+U", "program": "dft", "energy_above_hull_meV_per_atom": 0, "magnetic_order": "antiferromagnetic"}, "notes_on_the_results": {"notes": ["The anisotropy is not settled, since spin–orbit coupling cants the spins or mixes the levels too strongly for second variation to hold. Second variation gives K = 0.96 MJ/m³, which isn't given as a value. Spin–orbit coupling is added to the collinear state by second variation. In r²SCAN the spin moments within atomic spheres are V1 ±0.89, V2 ±1.30, O1 ±0.05 μB. This calculation leaves out the U, so its moments and gap differ from the ground state's. Without spin–orbit coupling, and on a rough k-mesh, the gap is about 0.4 eV. The finest k-mesh has 2,160 points, with 126 empty bands and a smearing of 0.05 eV."]}, "run_times": {"this_calculation": ["r²SCAN single point with force-theorem magnetic anisotropy, 3 runs (20 atoms, 80 k-points, spin-polarised): from 1.7 min to 22 min (2,160-point k-mesh for the non-self-consistent bands) on 16 vCPUs (AMD EPYC), summing to 29 min.", "pymatgen, Ewald sums of magnetic dipoles: 1 s on 4 vCPUs (Intel Xeon).", "Together these used 7.7 vCPU-hours."]}}